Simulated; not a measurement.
{"formula": "Ti6NiZn5", "space_group": "Immm", "property": "orbital make-up of the electronic states", "method": {"name": "r²SCAN, with Löwdin's projections of the states", "program": "our DFT code", "known_error": "In our tests on 61 crystals, our DFT code and VASP agreed within 0.05 eV on a centre and 1 point on a share nine times in ten, but another choice of orbitals often changes a share by 10 to 60% of itself, and typically moves a centre by 0.1 eV, or by 0.3 for an early metal's d and 0.7 for a metal's p."}, "notes": ["Our DFT code projects the states on free atoms' orbitals, made orthogonal by Löwdin's method, and our own script averages over energy, so counts and shares are approximate.", "A shell's centre is the mean energy of the middle 80% of its filled states, over all its element's atoms, and its marks are the means around their 10% and 90% points. Its count includes its share of the bonds, so a formally empty shell has one too.", "In our tests against measurement (in arXiv:1505.05245 and arXiv:2007.11150), r²SCAN put the d states of Zn and Cd 1.6 to 3.2 eV too high.", "Energies are from the Fermi level, and states are counted down to −12 eV, or −17 for Ti 3d and Zn 3d. A shell may have gaps between its marks, so its centre is a mean and needn't be a level. Weight in a distant band can pull a mark far out, and the centre too.", "Densities of states are of both spins, and are converged to about 5%, except beside narrow peaks and in dips. Those at the Fermi level are averaged over about 0.1 eV, so beside a steep edge they take in its tail.", "The rest of the states lies in shells that aren't named, such as most elements' outer s, or in no orbital, as between the atoms. Most metals' empty p shells aren't projected on, so their neighbours' counts and shares take in part of that weight.", "The remaining notes are on the crystal's structure and ground state.", "r²SCAN can give a metal moments that are too large, or that the real one lacks, and can choose the wrong order."], "caution": "The crystal's structure or ground state is in some doubt; see the notes after the results.", "structure": {"cell": {"a": 4.449, "b": 6.124, "c": 13.279}, "sites": [["Ti", "4g", 0, 0.2363, 0], ["Ti", "8l", 0, 0.2578, 0.3389], ["Ni", "2b", 0, 0.5, 0.5], ["Zn", "2c", 0.5, 0.5, 0], ["Zn", "4i", 0, 0, 0.1743], ["Zn", "4j", 0.5, 0, 0.3324]], "relaxed_in": "r²SCAN", "starting_structure": "a calculated one from the Alexandria database"}, "values": {"filled_shells": {"Ti 3d": {"electrons_per_atom": 3.2, "centre_eV": -1.62, "lower_mark_eV": -4.5, "upper_mark_eV": -0.4}, "Ni 3d": {"electrons_per_atom": 8.7, "centre_eV": -2.73, "lower_mark_eV": -3.6, "upper_mark_eV": -1.5}, "Zn 3d": {"electrons_per_atom": 9.9, "centre_eV": -7.43, "lower_mark_eV": -7.6, "upper_mark_eV": -7.2}}, "states_at_the_fermi_level_per_eV_per_atom": 0.53, "mean_states_per_eV_per_atom_in_ranges_from_the_fermi_level": {"−1.5 to 0 eV": 0.79, "−0.3 to 0 eV": 0.51, "0 to 0.3 eV": 0.6, "0 to 1.5 eV": 1.07}, "shares_at_the_fermi_level_percent": {"Ti 3d": 81, "Ni 3d": 5, "Zn 3d": 1, "the rest": 13}, "states_at_the_fermi_level_per_eV_per_atom_of_its_element": {"Ti 3d": 0.85, "Ni 3d": 0.31, "Zn 3d": 0.012}}, "ground_state": {"method": "r²SCAN", "program": "our DFT code", "energy_above_hull_meV_per_atom": 45, "magnetic_order": "antiferromagnetic"}, "notes_on_the_results": {"notes": ["Within 1.5 eV of the Fermi level the density of states, per eV and atom and averaged over about 0.1 eV, is highest (1.42) at +1.45 eV. Within 1.5 eV of the Fermi level it is lowest (0.47) at −0.20 eV.", "The remaining notes are on the crystal's structure and ground state.", "In its magnetic order, a distortion strains the crystal by up to 0.3% and shifts atoms by up to 0.03 Å, which is averaged out in the structure that is given."]}, "run_times": {"this_property": ["Our DFT code, r²SCAN single point with density of states (24 atoms, 9×9×9 k-mesh, 16×16×16 k-mesh for the density of states, spin-polarised): 13 min on 16 vCPUs (AMD EPYC)."]}}